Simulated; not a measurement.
{"formula": "Cs6AuH4", "space_group": "Cmcm", "property": "electric field gradients and quadrupole couplings", "method": {"name": "r²SCAN+rVV10", "program": "dft", "known_error": "These runs use's own PAW data, which differ from the ground state's."}, "notes": ["The gradients are for atoms at rest. Vzz is the tensor's principal value of largest size. A coupling is the size of eQVzz/h, for the isotope's tabulated quadrupole moment Q (Stone, IAEA, INDC(NDS)-0833, 2021). A site's number counts its element's sites in the structure's order.", "Spin–orbit coupling is left out, which can move the gradients at and beside Au. In our tests it moved some heavy elements' by next to nothing, and Bi's in Bi₂Se₃ by over half.", "Our tests had no ²H."], "caution": "Some of these results are doubtful; see the notes after them.", "values": {"sites": {"Cs1": {"Vzz_1e21_V_per_m2": 4.74, "asymmetry": 0.93, "isotope": "133Cs", "quadrupole_coupling_size_MHz": 0.393, "highest_NQR_line_MHz": 0.076}, "Cs2": {"Vzz_1e21_V_per_m2": 8.23, "asymmetry": 0.87, "isotope": "133Cs", "quadrupole_coupling_size_MHz": 0.682, "highest_NQR_line_MHz": 0.134}, "Cs3": {"Vzz_1e21_V_per_m2": -3.91, "asymmetry": 0.99, "isotope": "133Cs", "quadrupole_coupling_size_MHz": 0.324, "highest_NQR_line_MHz": 0.062}, "Cs4": {"Vzz_1e21_V_per_m2": 4.26, "asymmetry": 0.47, "isotope": "133Cs", "quadrupole_coupling_size_MHz": 0.354, "highest_NQR_line_MHz": 0.074}, "Au": {"Vzz_1e21_V_per_m2": 10.5, "asymmetry": 0.88, "Vzz_axis": "along c", "isotope": "197Au", "quadrupole_coupling_size_MHz": 138, "highest_NQR_line_MHz": 77.5}, "H1": {"Vzz_1e21_V_per_m2": -0.02}, "H2": {"Vzz_1e21_V_per_m2": 0.02}}}, "structure": {"cell": {"a": 4.599, "b": 14.777, "c": 22.771}, "sites": [["Cs", "4a", 0, 0, 0], ["Cs", "4c", 0, 0.161, 0.25], ["Cs", "8f", 0, 0.2683, 0.5853], ["Cs", "8f", 0, 0.4604, 0.1535], ["Au", "4c", 0, 0.8448, 0.25], ["H", "8f", 0, 0.0952, 0.1208], ["H", "8f", 0, 0.3623, 0.0373]], "relaxed_in": "r²SCAN+rVV10", "starting_structure": "a calculated one from the Alexandria database"}, "ground_state": {"method": "r²SCAN+rVV10", "program": "dft", "energy_above_hull_meV_per_atom": 44, "magnetic_order": "none"}, "notes_on_the_results": {"notes": ["By Löwdin's projections in the DFT code, Au's d orbitals hold 9.79 electrons, and dxy + dx²−y² − (dxz + dyz)/2 − dz² is −0.01, with z along the axis of Vzz. These counts move charge from anions to cations, so they compare only between sites with like neighbours, and to about 0.03 electron. A positive imbalance makes Vzz more positive, but uneven p orbitals, which aren't counted, often outweigh it.", "The gradient at Au is less sure than the known error says. Those of linear gold(I) were 11 to 38% too small, and those of square-planar gold(III) up to 1.9 mm/s off, most of all where the measured one is near zero.", "At Cs1, Cs2, Cs3, Cs4, H1 and H2, a coarser mesh of k-points may change the gradient by up to a quarter, or by 0.04 × 10²¹ V/m² where it is small.", "At H1 the asymmetry comes out as 0.40, and 2H's coupling and highest NQR line as 0.0011 and 0.0009 MHz. Only Vzz is given as a value, and it shows only that the gradient is near zero, since in a metal so small a one may be mostly the k-mesh's noise.", "At H2 the asymmetry comes out as 0.51, and 2H's coupling and highest NQR line as 0.0014 and 0.0012 MHz. Only Vzz is given as a value, and it shows only that the gradient is near zero, since in a metal so small a one may be mostly the k-mesh's noise.", "Where the asymmetry is near 1, Vzz's sign and axis say little.", "The remaining notes are on the crystal's structure and ground state.", "The ground state's Fermi level lies about 0.4 eV above a gap of about 2.3 eV, with 2 electrons between them for every 22 atoms."]}, "run_times": {"this_property": ["r²SCAN+rVV10 single point with electric field gradients (22 atoms, 300 k-points): 1.7 min on 4 vCPUs (Intel Xeon).", "r²SCAN+rVV10 single point with electric field gradients on a coarser k-mesh as a check (22 atoms, 225 k-points): 71 s on 4 vCPUs (Intel Xeon).", "r²SCAN+rVV10 single point (22 atoms, 225 k-points): 58 s on 16 vCPUs (Intel Xeon).", "Together these used 27 vCPU-minutes."]}}